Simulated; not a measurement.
{"material": "amorphous Ti₀.₆Al₀.₄O₁.₃₁N₀.₃₃ on monolayer MoS₂", "family": "amorphous insulators on monolayer channels", "design": {"channel": "MoS2", "host": "Ti", "guest": "Al", "share": 0.4, "nitrogen": 0.2}, "what": "one cell of amorphous Ti₀.₆Al₀.₄O₁.₃₁N₀.₃₃", "formula": "Al17Ti26N15O55", "method": "Quenched from the melt with the learned potential PET-MAD, which also gave the vibrations, and relaxed with its cell in r²SCAN (our DFT code). The gap with vibrations is from one snapshot, so its difference from the gap at rest is noisy. A gap is at Γ. It passes over one filled level for every 20 anions, and up to as many empty ones that are spread over fewer than ten atoms. The optical permittivity is from r²SCAN in VASP.", "check_against_measurements": {"summary": "This method failed its check, against 20 barriers for holes by photoemission on MoS₂ and WS₂ of one or more layers. A change of insulator was 1.31 eV off (root mean square), where 0.5 was allowed and predicting no change gives 1.28. The values were 1.0 eV off, and the worst, one each of TiO₂ and ZnO, 2.5 eV. Three changes of channel on silica were 0.95 eV off, against 0.57. Six conduction edges by internal photoemission were from 0.4 eV too low to 1.4 eV too high. These figures are from before hydrogen was tethered to the anions in the melt. The channel's gap, which the barrier for electrons subtracts, is unchecked, as are the density, the permittivity and the bonds.", "properties": {}}, "caveats": ["By our own rule, a cell is partly crystallised if its cations' strongest Bragg peak is over half a perfect crystal's. Glassy ones have 0.15 to 0.4 of it, and some lie between.", "The hybrid's gaps of these glasses can miss those of real films by about 2 eV either way. Silica's is 9.9 eV against a measured 8.9 (Afanas'ev and Stesmans, 2000)."], "quench_ps": 14.1, "partly_crystallised": false, "density_g_cm3": 3.394, "optical_permittivity_zz": 4.577, "gap_ev": {"r2scan": 2.459, "hse06": 3.567, "dielectric_dependent_pbe0": 4.057, "dielectric_dependent_pbe0_with_vibrations": 4.188}, "cations": {"Al": {"anions_around": 4.529, "median_bond_angstrom": 1.824}, "Ti": {"anions_around": 5.346, "median_bond_angstrom": 1.942}}, "largest_force_left_ev_angstrom": 0.054, "structure_from_learned_potential": {"lattice_angstrom": [[11.129, 0.0, 0.0], [0.0, 11.129, 0.0], [0.0, 0.0, 11.129]], "sites_fractional": [["O", 0.9267, 0.7682, 0.3872], ["O", 0.5089, 0.3011, 0.1672], ["O", 0.3462, 0.8185, 0.9531], ["O", 0.6358, 0.0469, 0.8325], ["Ti", 0.4637, 0.9173, 0.9093], ["Ti", 0.5181, 0.6897, 0.3137], ["Al", 0.2641, 0.3502, 0.3671], ["Ti", 0.3813, 0.5753, 0.543], ["O", 0.0009, 0.5016, 0.6048], ["O", 0.4795, 0.0798, 0.4719], ["N", 0.9912, 0.5343, 0.1163], ["Ti", 0.9764, 0.1005, 0.8153], ["O", 0.3916, 0.2598, 0.3681], ["N", 0.2375, 0.4057, 0.9694], ["O", 0.8989, 0.2522, 0.4839], ["Ti", 0.8441, 0.9484, 0.4501], ["Al", 0.1942, 0.7983, 0.0459], ["O", 0.9425, 0.6923, 0.7589], ["O", 0.7434, 0.0759, 0.4549], ["Al", 0.734, 0.2311, 0.5053], ["O", 0.8491, 0.1553, 0.7312], ["Al", 0.7903, 0.6956, 0.3402], ["O", 0.9559, 0.1232, 0.2392], ["Ti", 0.5212, 0.4158, 0.8688], ["O", 0.2822, 0.429, 0.5034], ["O", 0.7616, 0.4054, 0.547], ["Al", 0.9412, 0.1485, 0.0882], ["O", 0.4097, 0.5894, 0.8596], ["O", 0.4945, 0.4798, 0.0306], ["O", 0.5652, 0.7787, 0.898], ["O", 0.0035, 0.3632, 0.3243], ["N", 0.5806, 0.9153, 0.5852], ["O", 0.6384, 0.5335, 0.8346], ["Al", 0.8088, 0.6178, 0.8202], ["O", 0.0518, 0.1, 0.9853], ["N", 0.8338, 0.5193, 0.3485], ["N", 0.0518, 0.7662, 0.1399], ["O", 0.6744, 0.3131, 0.8639], ["O", 0.698, 0.9095, 0.0515], ["Ti", 0.1583, 0.5512, 0.1675], ["Ti", 0.1455, 0.2538, 0.9691], ["Ti", 0.2576, 0.0724, 0.7046], ["O", 0.3802, 0.6336, 0.3963], ["Ti", 0.5798, 0.9676, 0.3787], ["O", 0.5785, 0.5082, 0.2799], ["O", 0.1738, 0.2207, 0.4108], ["O", 0.4037, 0.4099, 0.7408], ["O", 0.5698, 0.0777, 0.2625], ["Ti", 0.9061, 0.431, 0.2052], ["O", 0.0978, 0.55, 0.8217], ["Ti", 0.0668, 0.7522, 0.3061], ["Al", 0.5323, 0.2247, 0.306], ["Ti", 0.9107, 0.4299, 0.4674], ["O", 0.9642, 0.3076, 0.0728], ["N", 0.2678, 0.1989, 0.0825], ["O", 0.1796, 0.3727, 0.722], ["O", 0.0925, 0.7859, 0.6296], ["Ti", 0.4225, 0.6639, 0.0248], ["Al", 0.3165, 0.0539, 0.1465], ["O", 0.631, 0.1921, 0.6333], ["Ti", 0.5513, 0.6658, 0.7761], ["Ti", 0.0124, 0.1769, 0.3819], ["O", 0.0078, 0.2765, 0.8457], ["Al", 0.5969, 0.4304, 0.1466], ["O", 0.7225, 0.8662, 0.361], ["N", 0.271, 0.6481, 0.0895], ["O", 0.4788, 0.6891, 0.6357], ["Ti", 0.8222, 0.3318, 0.9595], ["O", 0.1148, 0.8162, 0.9033], ["N", 0.3341, 0.1848, 0.6139], ["N", 0.8118, 0.1539, 0.9825], ["Ti", 0.0184, 0.4205, 0.7596], ["Al", 0.0841, 0.6325, 0.671], ["O", 0.6485, 0.2981, 0.385], ["O", 0.8229, 0.8652, 0.5855], ["Al", 0.7006, 0.1838, 0.7746], ["O", 0.896, 0.9456, 0.8581], ["N", 0.004, 0.0194, 0.4543], ["O", 0.7089, 0.6973, 0.7141], ["O", 0.1814, 0.8411, 0.3887], ["Ti", 0.6471, 0.4792, 0.435], ["Al", 0.3766, 0.143, 0.9142], ["Ti", 0.2637, 0.5001, 0.8181], ["Al", 0.6851, 0.7523, 0.0671], ["Al", 0.9183, 0.6814, 0.0866], ["Al", 0.3069, 0.3393, 0.6329], ["O", 0.7913, 0.7083, 0.1821], ["O", 0.8702, 0.4635, 0.8431], ["N", 0.652, 0.6646, 0.4353], ["Ti", 0.1125, 0.9271, 0.5389], ["Al", 0.323, 0.1302, 0.4472], ["O", 0.2591, 0.9045, 0.1508], ["N", 0.4653, 0.8489, 0.3338], ["Ti", 0.0166, 0.8447, 0.7851], ["N", 0.404, 0.0178, 0.7835], ["N", 0.5407, 0.7025, 0.1349], ["O", 0.1297, 0.6016, 0.3209], ["O", 0.2465, 0.599, 0.6622], ["Al", 0.3091, 0.8905, 0.3082], ["Ti", 0.3522, 0.345, 0.0865], ["O", 0.3098, 0.05, 0.3047], ["O", 0.2595, 0.9939, 0.5416], ["O", 0.8052, 0.688, 0.9661], ["Ti", 0.5172, 0.0571, 0.632], ["O", 0.4263, 0.0357, 0.0252], ["O", 0.2328, 0.1712, 0.8482], ["Ti", 0.7554, 0.0009, 0.9366], ["Ti", 0.6756, 0.7828, 0.57], ["O", 0.5159, 0.4766, 0.5303], ["O", 0.4542, 0.2753, 0.9325], ["O", 0.2603, 0.417, 0.222], ["O", 0.7496, 0.4061, 0.0958], ["N", 0.0805, 0.0093, 0.7127]]}, "structure_after_r2scan": {"lattice_angstrom": [[10.896, 0.191, -0.023], [0.191, 11.478, 0.08], [-0.023, 0.08, 10.931]], "sites_fractional": [["O", 0.927, 0.751, 0.3981], ["O", 0.5181, 0.3057, 0.1639], ["O", 0.3412, 0.8201, 0.9585], ["O", 0.6436, 0.0633, 0.8192], ["Ti", 0.4669, 0.9086, 0.9255], ["Ti", 0.5166, 0.6911, 0.3111], ["Al", 0.2669, 0.3423, 0.3643], ["Ti", 0.3711, 0.5718, 0.532], ["O", 0.9944, 0.5062, 0.6002], ["O", 0.485, 0.07, 0.48], ["N", 0.9925, 0.5356, 0.1121], ["Ti", 0.9799, 0.0977, 0.8219], ["O", 0.3971, 0.2491, 0.3655], ["N", 0.2362, 0.3999, 0.9655], ["O", 0.9049, 0.2561, 0.4876], ["Ti", 0.8484, 0.9621, 0.4621], ["Al", 0.1895, 0.7986, 0.052], ["O", 0.9367, 0.6936, 0.7559], ["O", 0.7492, 0.0866, 0.4639], ["Al", 0.7367, 0.2396, 0.5055], ["O", 0.8585, 0.1582, 0.7244], ["Al", 0.7954, 0.6853, 0.3369], ["O", 0.9497, 0.1269, 0.2461], ["Ti", 0.5261, 0.4117, 0.8641], ["O", 0.2866, 0.4206, 0.4994], ["O", 0.7637, 0.4069, 0.5453], ["Al", 0.9428, 0.1514, 0.0926], ["O", 0.3964, 0.5918, 0.8512], ["O", 0.4956, 0.4786, 0.0233], ["O", 0.5549, 0.7627, 0.8921], ["O", 0.0096, 0.3628, 0.3237], ["N", 0.584, 0.909, 0.6056], ["O", 0.6311, 0.532, 0.823], ["Al", 0.8033, 0.6183, 0.8157], ["O", 0.0547, 0.1002, 0.9894], ["N", 0.8346, 0.5174, 0.3404], ["N", 0.0497, 0.7594, 0.1494], ["O", 0.6821, 0.3178, 0.8573], ["O", 0.6569, 0.9089, 0.0241], ["Ti", 0.1604, 0.5529, 0.1726], ["Ti", 0.1444, 0.2587, 0.973], ["Ti", 0.2624, 0.0698, 0.7118], ["O", 0.3742, 0.6354, 0.3839], ["Ti", 0.5766, 0.9695, 0.3773], ["O", 0.5776, 0.5117, 0.2752], ["O", 0.1786, 0.2179, 0.4135], ["O", 0.4031, 0.4076, 0.739], ["O", 0.5798, 0.0805, 0.2617], ["Ti", 0.9106, 0.4305, 0.1996], ["O", 0.0911, 0.5444, 0.8202], ["Ti", 0.0705, 0.7459, 0.3172], ["Al", 0.5422, 0.2256, 0.3006], ["Ti", 0.9152, 0.4294, 0.4628], ["O", 0.9734, 0.3039, 0.075], ["N", 0.266, 0.2037, 0.0907], ["O", 0.1749, 0.367, 0.7172], ["O", 0.0938, 0.7851, 0.635], ["Ti", 0.4199, 0.6592, 0.0182], ["Al", 0.3044, 0.0539, 0.1488], ["O", 0.6285, 0.2027, 0.6285], ["Ti", 0.5403, 0.6633, 0.7599], ["Ti", 0.0158, 0.1751, 0.3877], ["O", 0.9961, 0.282, 0.8504], ["Al", 0.6009, 0.4322, 0.1437], ["O", 0.7259, 0.8729, 0.3866], ["N", 0.2687, 0.6487, 0.0904], ["O", 0.4507, 0.6859, 0.6269], ["Ti", 0.833, 0.3342, 0.9512], ["O", 0.102, 0.8115, 0.9092], ["N", 0.3396, 0.1801, 0.6192], ["N", 0.8099, 0.1566, 0.9857], ["Ti", 0.0165, 0.4199, 0.7541], ["Al", 0.0723, 0.6344, 0.6696], ["O", 0.6548, 0.3028, 0.3784], ["O", 0.8363, 0.8785, 0.6015], ["Al", 0.7087, 0.1945, 0.7655], ["O", 0.8906, 0.9529, 0.8626], ["N", 0.0126, 0.0204, 0.4583], ["O", 0.7038, 0.6912, 0.7007], ["O", 0.1861, 0.8362, 0.3972], ["Ti", 0.6486, 0.4845, 0.4318], ["Al", 0.3833, 0.1411, 0.9178], ["Ti", 0.2617, 0.5001, 0.8117], ["Al", 0.6767, 0.7543, 0.0559], ["Al", 0.9174, 0.6819, 0.0861], ["Al", 0.3095, 0.3325, 0.6326], ["O", 0.7883, 0.724, 0.18], ["O", 0.8659, 0.4686, 0.8418], ["N", 0.6543, 0.6669, 0.429], ["Ti", 0.121, 0.9252, 0.5475], ["Al", 0.3278, 0.1261, 0.4506], ["O", 0.2469, 0.9086, 0.1544], ["N", 0.47, 0.8505, 0.3314], ["Ti", 0.007, 0.8442, 0.7846], ["N", 0.4128, 0.0147, 0.7935], ["N", 0.5366, 0.7008, 0.1298], ["O", 0.1307, 0.5958, 0.3298], ["O", 0.2345, 0.5889, 0.6548], ["Al", 0.3076, 0.8912, 0.3111], ["Ti", 0.3548, 0.3413, 0.0841], ["O", 0.3088, 0.0454, 0.3095], ["O", 0.2668, 0.993, 0.5497], ["O", 0.801, 0.6881, 0.9625], ["Ti", 0.5277, 0.0553, 0.6467], ["O", 0.4202, 0.0333, 0.0331], ["O", 0.2331, 0.1688, 0.8514], ["Ti", 0.7485, 0.0129, 0.9383], ["Ti", 0.6922, 0.7951, 0.5634], ["O", 0.5169, 0.4835, 0.5297], ["O", 0.4581, 0.271, 0.9309], ["O", 0.2654, 0.4173, 0.2215], ["O", 0.7567, 0.4082, 0.0908], ["N", 0.0849, 0.0028, 0.7211]]}, "run_times": ["r²SCAN and HSE06 on the channel in our DFT code, 2 runs (3 to 12 atoms): 8 to 30 s each on 16 vCPUs (AMD EPYC, Intel Xeon).", "melt, quench and vibrations of the glass with PET-MAD, 6 runs (113 atoms): 2,168 to 2,522 s each on 4 vCPUs (AMD EPYC).", "r²SCAN relaxation of the glass in our DFT code, 6 runs (113 atoms): 167 to 405 s each on 16 vCPUs (AMD EPYC).", "levels of the glass in our DFT code, once with HSE06 and twice with dielectric-dependent PBE0, 6 runs (113 atoms): 257 to 514 s each on 16 vCPUs (AMD EPYC).", "melt and quench of the film with PET-MAD, 16 runs (138 atoms): 1,453 to 4,272 s each on 4 vCPUs (AMD EPYC, Intel Xeon).", "relaxation of the sheet on the film with PET-MAD and D3, 16 runs (174 atoms): 277 to 660 s each on 4 vCPUs (AMD EPYC, Intel Xeon).", "r²SCAN+rVV10 relaxation of the stack in our DFT code, 16 runs (174 atoms): 69 to 223 s each on 16 vCPUs (AMD EPYC, Intel Xeon)."]}